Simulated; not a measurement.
{"formula": "NiAuZn6", "space_group": "P4/mmm", "property": "Bader charges", "method": {"name": "r²SCAN, with Bader's analysis of the density", "program": "our DFT code", "known_error": "In our tests on over 100 crystals, our DFT code's and VASP's mean charges of an element differed by 0.01 e in the median, and by about 0.3 e at most, in perchlorates, where our DFT code's match a calculation with all the electrons."}, "notes": ["Sites are numbered by element in the order of the structure's list, and are given only where an element's atoms differ by 0.05 e or more.", "A Bader charge is not an oxidation state: in a salt it's usually smaller, and in an alloy it also counts how the atoms share the space.", "Our own script averages the atoms' charges, and gives any maximum of the density on a bond between two like atoms of a non-metal or metalloid to those atoms.", "Electrons between the atoms, as in an electride, count as an atom's unless the density has a maximum there.", "The values leave out spin–orbit coupling."], "structure": {"cell": {"a": 3.791, "c": 7.625}, "sites": [["Ni", "1a", 0, 0, 0], ["Au", "1b", 0, 0, 0.5], ["Zn", "1c", 0.5, 0.5, 0], ["Zn", "1d", 0.5, 0.5, 0.5], ["Zn", "4i", 0, 0.5, 0.2325]], "relaxed_in": "r²SCAN", "starting_structure": "a calculated one from the Alexandria database"}, "values": {"mean_charges_e": {"Ni": -0.29, "Au": -0.87, "Zn": 0.19}, "charges_of_unlike_sites_e": {"Zn1": 0.1, "Zn2": 0.32, "Zn3": 0.18}, "mean_basin_volumes_Å3": {"Ni": 13.2, "Au": 20.5, "Zn": 12.7}}, "ground_state": {"method": "r²SCAN", "program": "our DFT code", "energy_above_hull_meV_per_atom": 49, "magnetic_order": "none"}, "run_times": {"this_property": ["Our DFT code, r²SCAN single point with Bader charges (8 atoms, 810 k-points): 21 s on 4 vCPUs (AMD EPYC)."]}}